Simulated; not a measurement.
{"formula": "La2Mn3CuGe4", "space_group": "P-4m2", "property": "Bader charges", "method": {"name": "r²SCAN, with Bader's analysis of the density", "program": "our DFT code", "known_error": "In our tests on over 100 crystals, our DFT code's and VASP's mean charges of an element differed by 0.01 e in the median, and by about 0.3 e at most, in perchlorates, where our DFT code's match a calculation with all the electrons."}, "notes": ["Sites are numbered by element in the order of the structure's list, and are given only where an element's atoms differ by 0.05 e or more.", "A Bader charge is not an oxidation state: in a salt it's usually smaller, and in an alloy it also counts how the atoms share the space.", "Our own script averages the atoms' charges, and gives any maximum of the density on a bond between two like atoms of a non-metal or metalloid to those atoms.", "Electrons between the atoms, as in an electride, count as an atom's unless the density has a maximum there.", "The remaining notes are on the crystal's structure and ground state.", "r²SCAN can give a metal moments that are too large, or that the real one lacks, and can choose the wrong order."], "caution": "The crystal's structure or ground state is in some doubt; see the notes after the results.", "values": {"mean_charges_e": {"La": 1.5, "Mn": 0.46, "Cu": -0.2, "Ge": -1.05}, "charges_of_unlike_sites_e": {"Mn1": 0.46, "Mn2": 0.44, "Mn3": 0.5, "Ge1": -0.91, "Ge2": -1.19}, "mean_basin_volumes_Å3": {"La": 22.2, "Mn": 14.5, "Cu": 15.2, "Ge": 22.6}}, "structure": {"cell": {"a": 4.229, "c": 10.821}, "sites": [["La", "2g", 0, 0.5, 0.2557], ["Mn", "1a", 0, 0, 0], ["Mn", "1b", 0.5, 0.5, 0], ["Mn", "1c", 0.5, 0.5, 0.5], ["Cu", "1d", 0, 0, 0.5], ["Ge", "2g", 0, 0.5, 0.6233], ["Ge", "2g", 0, 0.5, 0.8665]], "relaxed_in": "r²SCAN", "starting_structure": "a calculated one from the Materials Project"}, "ground_state": {"method": "r²SCAN", "program": "our DFT code", "energy_above_hull_meV_per_atom": 15, "magnetic_order": "antiferromagnetic", "kind_of_order_is_decided_in_this_method": false}, "notes_on_the_results": {"notes": ["The remaining notes are on the crystal's structure and ground state.", "The magnetic order is undecided, since the lowest states are too close to rank with confidence.", "In its magnetic order, a distortion shifts atoms by up to 0.04 Å, which is averaged out in the structure that is given."]}, "run_times": {"this_property": ["Our DFT code, r²SCAN single point with Bader charges (20 atoms, 288 k-points, spin-polarised): 4.2 min on 16 vCPUs (AMD EPYC)."]}}